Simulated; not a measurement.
{"material": "amorphous Al₅₀Hf₅₀ oxide", "nominal_atomic_percent": {"Al": 18.18, "Hf": 18.18, "O": 63.64}, "how_its_cells_were_made": "The learned potential PET-MAD-S 1.6 cooled 6 melts of about 99 atoms (starting temperature 4000 to 4500 K) at 88 to 98 K/ps, with its pressure corrected to DFT's, to 45% of their starting temperature, and then to 300 K in a few ps. VASP, in r²SCAN+rVV10 without spin, then relaxed each glass's atoms and volume at 0 K. Springs kept the hot anions from pairing. So fast a quench leaves more disorder than a real glass has, and the composition may really crystallise or unmix.", "cell": "Number 5 of 6. One cell's values scatter about the glass's.", "atoms_in_the_cell": {"Al": 18, "Hf": 18, "O": 63}, "structure": {"method": "A learned potential's quench, last relaxed in r²SCAN+rVV10 by our DFT code.", "cubic_cell_side_angstrom": 10.363, "positions_angstrom": {"Al": [[9.64, 7.24, 0.81], [10.36, 1.59, 1.2], [3.96, 9.23, 9.53], [9.54, 4.44, 2.14], [9.76, 3.53, 9.39], [2.09, 2.07, 3.38], [9.29, 1.8, 7.06], [1.44, 7.21, 9.5], [2.36, 1.25, 9.14], [5.64, 9.41, 5.27], [2.75, 9.71, 4.34], [1.27, 1.45, 6.08], [4.58, 3.48, 2.39], [1.79, 3.94, 0.73], [1.35, 9.19, 7.63], [4.75, 2.6, 9.71], [6.79, 8.31, 0.19], [7.15, 5.65, 2.28]], "Hf": [[5.86, 0.35, 7.88], [7.54, 2.98, 4.07], [4.98, 0.39, 2.19], [5.02, 6.98, 3.63], [1.81, 9.62, 1.39], [0.41, 4.25, 5.51], [2.71, 6.9, 6.1], [5.66, 7.41, 7.7], [8.53, 9.57, 5.81], [4.57, 5.93, 0.5], [9.09, 6.65, 4.53], [4.4, 2.42, 5.37], [1.96, 6.57, 2.76], [8.75, 10.34, 9.39], [6.9, 3.89, 7.34], [2.89, 4.54, 8.29], [8.46, 10.0, 2.57], [8.82, 6.47, 7.96]], "O": [[5.66, 2.1, 3.46], [7.39, 7.46, 8.96], [0.87, 5.11, 1.84], [2.74, 6.07, 9.85], [8.63, 8.65, 0.68], [5.41, 5.08, 2.54], [4.15, 0.79, 9.18], [3.37, 4.45, 1.4], [5.01, 7.75, 9.79], [8.93, 6.18, 2.03], [1.02, 4.23, 9.4], [3.85, 9.73, 0.88], [9.41, 1.88, 8.85], [2.2, 8.9, 9.45], [10.02, 9.29, 8.3], [2.72, 1.01, 5.11], [1.0, 7.7, 1.05], [0.45, 2.83, 6.98], [9.35, 5.4, 6.26], [6.5, 9.54, 1.74], [4.47, 9.14, 7.83], [7.69, 3.97, 2.28], [7.13, 9.77, 4.36], [0.79, 6.28, 4.44], [1.96, 8.56, 3.23], [10.05, 6.63, 9.59], [2.86, 0.55, 2.77], [1.41, 2.57, 1.84], [8.93, 7.72, 6.28], [4.93, 4.45, 9.43], [7.07, 6.5, 3.89], [1.18, 0.77, 0.01], [4.95, 2.22, 1.09], [2.92, 2.87, 9.65], [8.75, 0.85, 0.84], [6.84, 5.85, 7.11], [6.67, 8.99, 6.73], [8.49, 4.48, 8.61], [2.19, 8.89, 5.89], [7.96, 0.57, 7.39], [3.69, 3.1, 7.06], [8.25, 2.9, 6.14], [1.8, 0.6, 7.62], [3.42, 3.19, 3.73], [4.91, 7.68, 5.57], [6.1, 2.35, 8.47], [6.75, 9.88, 9.52], [1.38, 7.35, 7.68], [9.35, 4.41, 3.95], [6.0, 3.67, 5.5], [5.28, 0.7, 5.95], [6.47, 6.75, 1.1], [3.99, 6.2, 7.49], [0.21, 0.13, 2.3], [3.81, 7.16, 1.99], [9.26, 8.58, 3.88], [9.69, 3.28, 0.77], [1.94, 5.05, 6.54], [0.9, 2.53, 4.56], [4.53, 9.35, 3.84], [8.49, 1.42, 3.52], [10.08, 0.54, 5.97], [3.35, 6.11, 4.27]]}}, "density": {"method": "The volume that VASP's r²SCAN+rVV10 gave after the learned potential's quench.", "known_error": "It was 4% from the measured density (root mean square) in 45 oxide glasses and dense films.", "g_per_cm3": 7.02}, "thermal_conductivity": {"method": "Calculated by the harmonic theory of Allen and Feldman, in r²SCAN+rVV10 without spin, by our plane-wave PAW DFT code. That relaxed the cell's atoms again at its volume, to 0.003 eV/Å, and found its force constants by perturbation theory, at 500 eV and Γ. They were interpolated to 4×4×4 wavevectors, with the long-ranged forces of the Born charges. A mode's diffusivity sums its couplings to the others by the heat flux, and we gave that sum's delta function a Gaussian's standard deviation of 1.4 meV, which is four spacings of the lower half of the modes. The modes have Bose–Einstein statistics, and the structure is frozen at every temperature. Anharmonicity, the long free paths of sound waves, any electrons' heat and a film's interfaces are left out.", "known_error": "It usually reads low, and it failed its check on films. For about 55 bulk oxide glasses at room temperature, it gave a median 0.8 of the measured value, and 0.65 to 1.1 for eight in ten. About a quarter of those were measured as diffusivities, which we multiplied by our own heat capacities. For 19 oxide and nitride films the median was 0.8 too, but that range was 0.5 to 1.6, and it predicted the changes between one laboratory's films no better than assuming none. In–Zn and In–Ga–Zn oxides read 0.45 to 0.75, and no oxide of Hf or Zr could be checked. Other temperatures are nearly unchecked, and the cold values can be much lower still, as Si₃N₄'s was at 100 K.", "at_300_k_w_per_m_k": 0.939, "along_x_y_and_z_at_300_k_w_per_m_k": [0.942, 0.927, 0.947], "by_temperature_w_per_m_k": {"100 K": 0.374, "150 K": 0.565, "200 K": 0.724, "250 K": 0.847, "300 K": 0.939, "400 K": 1.06, "500 K": 1.13, "600 K": 1.17}}, "dielectric_response": {"method": "Perturbation theory in r²SCAN+rVV10 by our DFT code, on a shifted 2×2×2 mesh, with the ions' part from the harmonic modes at Γ. One soft mode can dominate that part in a cell.", "known_error": "These weren't themselves checked against measurements. In 356 oxide cells both constants were a median 2% above those of a method in VASP, whose static constant erred by about 25% against measured oxides. That one was 1.6 to 1.8 times too high for five of nine films with much La or Zr, and only 0.4 to 0.6 of the four highest measured constants, those of Nb₂O₅, SrTa₂O₆, LaLuO₃ and a bismuth borate.", "electronic_dielectric_constant": 3.75, "static_dielectric_constant": 13.7, "mean_born_charges_e": {"Al": 2.98, "Hf": 4.78, "O": -2.22}}, "run_times": ["r²SCAN+rVV10 relaxation, perturbation theory with a field and Allen–Feldman sums in our DFT code (99 atoms): 527 s on 16 vCPUs (AMD EPYC)."]}